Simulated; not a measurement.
{"formula": "InP", "space_group": "F-43m", "property": "the electronic and static permittivities, Born charges and optical vibrations at Γ", "method": {"name": "the dielectric response, starting from the crystal as relaxed in RPBE", "program": "our DFT code", "run_in": "RPBE", "as_run": ["Our DFT code calculated the response to a field and the vibrations at Γ by perturbation theory in RPBE, for the relaxed crystal. The k-mesh may be coarse for the vibrations. It wasn't refined further, since a small error in their forces would change the static permittivity by under 4%."], "by_quantity": ["birefringence: RPBE, of the electrons alone, at long wavelengths; in size", "refractive index: RPBE, of the electrons alone, at long wavelengths"], "in_general": "Perturbation theory gives the electronic permittivity and, except in most magnets, the Born charges. Where it can't take the ground state's functional, another stands in. Harmonic vibrations give the ions' part. Against measurements, r²SCAN's electronic permittivity was typically 5% off (HSE06's 2%), at worst 31% high or 66% low, and the top frequency 3%. Across 120 crystals, r²SCAN's static permittivity was typically 4% off below 20, and 21% above. Our DFT code gives the electrons' response and force constants. A repeat uses VASP. Our own scripts take slopes where runs give only forces or Berry phases, impose symmetry and sum rules, find the modes, and apply Gonze and Lee's formulas.", "caveats": ["In our tests r²SCAN's ε∞ was 7% above measurement in GaAs, but 29% in Cu₂O, whose band edge has d states."]}, "notes": ["Our DFT code calculated the response to a field and the vibrations at Γ by perturbation theory in RPBE, for the relaxed crystal. The k-mesh may be coarse for the vibrations. It wasn't refined further, since a small error in their forces would change the static permittivity by under 4%."], "caution": "Some of these results are doubtful; see the notes after them.", "structure": {"cell": {"a": 6.017}, "sites": [["In", "4a", 0, 0, 0], ["P", "4c", 0.25, 0.25, 0.25]], "relaxed_in": "RPBE", "starting_structure": "a measured one from the Crystallography Open Database"}, "values": {"electronic_permittivity": 11.82, "static_permittivity": 15.3, "refractive_index": 3.439, "birefringence": 0, "lowest_optical_vibration_at_Γ_in_cm⁻¹": 276, "highest_vibration_at_Γ_without_the_longitudinal_shift_in_cm⁻¹": 276, "highest_vibration_at_Γ_with_the_longitudinal_shift_in_cm⁻¹": 313}, "notes_on_the_results": {"notes": ["Electronic permittivity ε∞, with the ions held: 11.82. Well below the gap and above the vibrations, the mean gives a refractive index of 3.439. In RPBE, whose gaps are usually too narrow, the least direct gap is only 0.42 eV, so the index and the figures that follow from it may be too large. In our tests r²SCAN's ε∞ was 7% above measurement in GaAs, but 29% in Cu₂O, whose band edge has d states.", "Born charges in e, as means over directions: In +2.66, P −2.66.", "Static permittivity, with the ions free and the cell held: 15.3. The ions' part comes from the vibration at 276 cm⁻¹, whose kinetic energy is 79% P and 21% In.", "Optical vibrations at Γ, without the longitudinal shift, in cm⁻¹: 276* (×3). Those marked * are infrared-active. With the field that a long polar wave brings, the highest frequency in any direction is 313 cm⁻¹."], "on_the_method": {"caveats": ["In RPBE, whose gaps are usually too narrow, the least direct gap is only 0.42 eV, so the index and the figures that follow from it may be too large."]}}, "run_times": {"this_calculation": ["Our DFT code, RPBE DFPT Γ-point phonons, permittivity and Born charges with their ground state (2 atoms, 9×9×9 k-mesh, 12×12×12 non-uniform k-mesh for the field's response in a reduced basis): 18 s on 4 vCPUs (Intel Xeon)."]}}